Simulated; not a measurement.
{"formula": "Ca6PtZn5", "space_group": "Cmmm", "property": "relaxed structure and formation energy", "method": {"name": "r²SCAN", "program": "dft", "known_error": "On alloys and other crystals with few anions or none in our tests, it missed measured formation enthalpies by 0.05 eV per atom and volumes by 1.5% on average. Its competing phases and elements may have used any of our builds. Put on one zero, their energies agreed within 0.13 meV per atom in nine of ten, but about one magnetic run in fifty ended in another state."}, "notes": ["A learned potential took the relaxation's first steps, and DFT finished it. No distortion of lower symmetry was looked for, except any that an order of spins or orbitals brings, so the crystal may be unstable against one.", "The values with spin–orbit coupling rest on a further run, with no atom moved. All the others leave it out.", "The hull is built from a list of measured and predicted phases of these elements, in the same method. Most of those were relaxed by a learned potential and then loosely by DFT, which in a few left the potential's cell as it was.", "In our tests the cohesive energies of 22 transition metals missed by 0.4 eV per atom on average, and a compound carries its elements' errors in proportion.", "The states at the Fermi level are averaged over about 0.1 eV.", "A label such as Ca1 counts that element's sites, in the structure's order.", "The formation energy is relative to fcc Ca, fcc Pt and hcp Zn.", "Our list of phases has no other structure of this formula, so none was compared."], "values": {"formation_energy_eV_per_atom": -0.344, "energy_above_hull_meV_per_atom": 74, "cohesive_energy_eV_per_atom": 2.47, "band_gap_eV": 0.0, "states_at_fermi_level_per_eV_per_atom": 0.63, "unenhanced_sommerfeld_coefficient_mJ_per_K2_per_mol_of_atoms": 1.48, "density_g_per_cm3": 4.47, "volume_Å3_per_atom": 23.6, "magnetic_order": "none", "formation_energy_with_spin_orbit_eV_per_atom": -0.336, "band_gap_with_spin_orbit_eV": 0.0, "states_at_fermi_level_with_spin_orbit_per_eV_per_atom": 0.62, "dimensions_of_bonding": 3, "is_polar": false, "nearest_neighbours_Å": {"Ca–Pt": 3.04, "Ca–Zn": 3.06}, "neighbours": {"Ca1": "2 Pt at 3.08 Å, 6 Zn (2 at 3.18, 2 at 3.20 and 2 at 3.21 Å) and 5 Ca (1 at 3.44 and 4 at 3.55 Å)", "Ca2": "1 Pt at 3.04 Å, 7 Zn at 3.06 to 3.21 Å and 3 Ca (1 at 3.54 and 2 at 3.55 Å)", "Pt": "8 Ca (4 at 3.04 and 4 at 3.08 Å) [cube]", "Zn1": "8 Ca (4 at 3.08 and 4 at 3.18 Å)", "Zn2": "8 Ca (2 at 3.06, 4 at 3.12 and 2 at 3.21 Å)", "Zn3": "8 Ca (4 at 3.15, 2 at 3.20 and 2 at 3.21 Å)"}, "shortest_distances_of_other_pairs_Å": {"Zn–Zn": 3.41, "Pt–Zn": 3.62}, "lowest_mixture_of_other_formulas": [{"formula": "CaZn2", "space_group": "Imma", "share_of_atoms": 0.375, "formation_energy_eV_per_atom": -0.318, "structure_is_from": "the Materials Project"}, {"formula": "CaZn", "space_group": "Pnma", "share_of_atoms": 0.333, "formation_energy_eV_per_atom": -0.252, "structure_is_by_analogy": true}, {"formula": "Ca5Pt2", "space_group": "C2/c", "share_of_atoms": 0.292, "formation_energy_eV_per_atom": -0.738, "structure_is_from": "the Materials Project"}], "energy_above_that_mixture_meV_per_atom": 74}, "structure": {"cell": {"a": 5.103, "b": 15.345, "c": 7.233}, "sites": [["Ca", "4k", 0, 0, 0.238], ["Ca", "8n", 0, 0.339, 0.245], ["Pt", "2b", 0.5, 0, 0], ["Zn", "2c", 0.5, 0, 0.5], ["Zn", "4i", 0, 0.1762, 0], ["Zn", "4j", 0, 0.1677, 0.5]], "relaxed_in": "r²SCAN", "before_relaxation": {"source": "a calculated one from the Alexandria database", "space_group": "Cmmm", "cell": {"a": 5.171, "b": 15.537, "c": 7.22}, "sites": [["Ca", "4k", 0, 0, 0.2386], ["Ca", "8n", 0, 0.3388, 0.2454], ["Pt", "2b", 0.5, 0, 0], ["Zn", "2c", 0.5, 0, 0.5], ["Zn", "4i", 0, 0.1739, 0], ["Zn", "4j", 0, 0.1674, 0.5]]}}, "notes_on_the_results": {"notes": ["No lower state came from starting with parallel or opposed spins."]}, "run_times": {"relaxation_and_ground_state": ["The learned potential PET-MAD, first guess at the structure, which DFT may not use (12 atoms): 13 s on 4 vCPUs (Intel Xeon).", "r²SCAN single point, 2 runs (12 atoms): 13 s (144 k-points, light settings) and 52 s (48 k-points, spin-polarised) on 4 vCPUs (AMD EPYC).", "r²SCAN single point, 9 runs (12 atoms): from 8 s to 19 s (both of those: 144 k-points, spin-polarised, light settings) on 16 vCPUs (AMD EPYC), summing to 1.7 min.", "r²SCAN relaxation, 2 runs (12 atoms, 4 steps): 11 s (144 k-points) and 18 s (320 k-points) on 16 vCPUs (AMD EPYC).", "r²SCAN single point with band energies (12 atoms, 160 k-points, bands at 152 k-points): 20 s on 16 vCPUs (AMD EPYC).", "r²SCAN single point with density of states (12 atoms, 72 k-points, 576-point k-mesh for the density of states): 12 s on 16 vCPUs (AMD EPYC).", "r²SCAN+SOC single point with density of states (12 atoms, 72 k-points, 576-point k-mesh for the density of states): 47 s on 16 vCPUs (AMD EPYC).", "Together these used 62 vCPU-minutes."]}}